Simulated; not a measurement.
{"formula": "AgNpO2(SeO3)", "space_group": "P2_1/c", "property": "magnetic ordering temperature, exchange couplings and magnons", "method": {"name": "r²SCAN+U (U = 1 eV on Np) fit to collinear orders' energies, with a classical Monte Carlo", "program": "The DFT code and UppASD 6.0.2", "known_error": "Our tests had too few crystals with such spins to give its error."}, "notes": ["These values belong to the calculated collinear order, which may well not be the real one, and another order would have others.", "The couplings are from the energies of collinear orders, with the relaxed crystal held. 20 runs were made, in cells of up to 64 atoms. The k-meshes have 12 to 20 points.", "The Curie–Weiss temperature is much rougher than an ordering temperature, and can have the wrong sign where couplings compete.", "With the same couplings, quantum spins S would have mean-field and Curie–Weiss temperatures (S + 1)/S times as large as these classical ones.", "With a U the couplings and magnons may still be too strong. Classical spins order too low, which can hide that in the temperature.", "The remaining notes are on the crystal's structure and ground state.", "A real form can lie above another if it is made at high pressure or temperature. DFT can also misrank two forms, as r²SCAN puts rutile above anatase, and hcp Co above bcc.", "The ground state's moments on neptunium are the spins alone, without the orbital moments that spin–orbit coupling brings. The real moments on neptunium, and their order, may be quite different, or they may vanish.", "With spin–orbit coupling a gap in r²SCAN+U is usually too narrow, so it needn't be nearer the real one than the gap without.", "r²SCAN+U can choose the wrong magnetic order, or give one to a crystal that really has none."], "caution": "Some of these results are doubtful; see the notes after them.", "values": {"neel_temperature_K": null}, "structure": {"cell": {"a": 4.321, "b": 9.638, "c": 11.871, "beta": 105.08}, "sites": [["Ag", "4e", 0.1066, 0.1064, 0.4091], ["Np", "4e", 0.4935, 0.1595, 0.7417], ["Se", "4e", 0.1717, 0.5842, 0.3896], ["O", "4e", 0.0175, 0.0423, 0.7892], ["O", "4e", 0.0355, 0.7307, 0.312], ["O", "4e", 0.3857, 0.0657, 0.6003], ["O", "4e", 0.4006, 0.7524, 0.617], ["O", "4e", 0.4621, 0.0861, 0.1389]], "relaxed_in": "r²SCAN+U (U = 1 eV on Np)", "starting_structure": "a measured one from the Crystallography Open Database"}, "ground_state": {"method": "r²SCAN+U", "program": "dft", "energy_above_hull_meV_per_atom": 14, "magnetic_order": "antiferromagnetic", "kind_of_order_is_decided_in_this_method": false}, "notes_on_the_results": {"notes": ["Because of the f moments of Np, none of the figures below is given as a value.", "They are fitted to E = −Σ J e·e over pairs of unit vectors, so a positive J favours parallel spins. There are 10 couplings, out to 8.7 Å, which take in those of longer bonds. The fit has no separate term for 4 bonds within that reach, the shortest at 6.48 Å, so their couplings are either missing or taken in by others. The fit misses the energies by 0.00 meV per spin, where those energies span 1.2 meV per spin. The spins are Np 2.0 μB, by the orders' net moments. Spin–orbit coupling is left out, and the functional describes the f moments of Np badly, so what follows may be far from the truth.", "The chief couplings in meV, each with the first atom's number of such neighbours and how their spins lie: Np–Np +0.44 (2 at 4.32 Å, parallel), −0.11 (2 at 4.82 Å, parallel), −0.08 (2 at 6.19 Å, opposed), 0.00 (2 at 6.47 Å, parallel), −0.17 (1 at 6.52 Å, opposed), −0.05 (2 at 6.60 Å, opposed), 0.00 (1 at 6.85 Å, opposed), −0.13 (1 at 6.92 Å, opposed), 0.00 (1 at 7.23 Å, opposed), 0.00 (1 at 8.73 Å, opposed).", "All of one atom's couplings add up to: Np +1.21 meV. In such a sum each counts as positive where it favours this order. In the model, parallel spins lie 0.56 meV per spin above this order, with the structure held.", "Cooled in UppASD, the model ends in a spiral or canted state, 0.04 meV per spin below this order. That gain is 5.6% of the cooled state's energy. In that state the Np–Np pairs at 4.82 Å that are parallel in this order have a mean cosine of −0.31, and the Np–Np pairs at 6.19 Å that are opposed in this order have a mean cosine of −0.49.", "In a classical Monte Carlo (UppASD) the cooled state orders at 1.8 K, against 4.9 K in mean field. That state isn't the collinear order that was calculated. The Curie–Weiss temperature is +0.34 K for these classical spins.", "The remaining notes are on the crystal's structure and ground state.", "The crystal lies 14 meV per atom above another structure of this formula, a measured one (COD 4313777) in space group P-1.", "The magnetic order is undecided, since the lowest states are too close to rank with confidence.", "The ground state's band edges weren't searched for again with spin–orbit coupling, so its gap with that may be too wide."]}, "run_times": {"this_property": ["r²SCAN+U single point, 20 runs (spin-polarised): from 44 s (32 atoms, 20 k-points) to 4.9 min (64 atoms, 12 k-points) on 16 vCPUs, summing to 43 min.", "UppASD, classical Heisenberg Monte Carlo temperature scan with the model's ground state (4 spins and 30 couplings per cell, supercells of some thousands of spins): 16 s on 16 vCPUs (Intel Xeon).", "Together these used 12 vCPU-hours."]}}